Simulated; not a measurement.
{"material": "amorphous Sc₀.₇Ti₀.₃O₁.₆₅ on 4H-SiC", "family": "amorphous insulators on GaN and silicon carbide", "design": {"channel": "4H-SiC", "host": "Sc", "guest": "Ti", "share": 0.3, "nitrogen": 0}, "what": "one periodic stack of amorphous Sc₀.₇Ti₀.₃O₁.₆₅ and 4H-SiC(0001), with two interfaces", "formula": "Sc26Ti11C120H24O73Si120", "method": "Quenched from the melt with the learned potential PET-MAD, and partly relaxed in r²SCAN with the channel's inner planes held. The barriers use this stack's line-up, HSE06 edges for the channel, and dielectric-dependent PBE0 edges for the vibrating glass. The channel is two mirrored halves, whose backs are capped with hydrogen and face each other across a gap.", "check_against_measurements": {"summary": "Barriers for holes were compared with 18 photoemission values from three groups, mostly of simple oxides on GaN. A change of insulator within one group's values was 0.63 eV off, against 1.03 eV for predicting no change, but among the metal oxides alone it was hardly better than predicting no change. Barriers for electrons failed the same check (1.6 eV off, no better than no change), and oxynitrides, the interface's own dipole and the other properties are unchecked.", "properties": {"barrier for holes": {"bar": "missed, with an error in a change of 0.63 eV, where 0.5 was allowed and predicting no change gives 1.03", "least_change_taken_as_resolved": "0.65 eV"}}, "failed": {"barrier for electrons": "an error in a change of 1.63 eV, against a bar of 0.50 and 1.60 for predicting no change"}}, "known_limit": "Against 12 measured cases on GaN and SiC, ten of this method's conduction edges were within about 0.8 eV, as often high as low. MgO's was about 3 eV too low, and that of an oxide of Al and Ti 1.5 eV too high. So a change in the barrier for electrons between insulators was no better than predicting none.", "caveats": ["By our own rule, a cell is partly crystallised if its cations' strongest Bragg peak is over half a perfect crystal's. Glassy ones have 0.15 to 0.4 of it, and some lie between.", "The hybrid's gaps of these glasses can miss those of real films by about 2 eV either way. Silica's is 9.9 eV against a measured 8.9 (Afanas'ev and Stesmans, 2000), and MgO's barriers on GaN are 2.3 eV for holes and 0.1 for electrons, against a measured 1.2 and 2.8 (Supardan and colleagues, 2019)."], "quench_ps": 13.8, "partly_crystallised": false, "strongest_bragg_peak_of_the_cations": 0.24, "barriers_ev": {"electrons": -0.414, "holes": 2.523}, "r2scan_gap_at_one_k_point_ev": 1.426, "largest_force_left_ev_angstrom": 0.054, "structure_from_learned_potential": {"lattice_angstrom": [[9.228, 5.328, 0.0], [-9.228, 5.328, 0.0], [0.0, 0.0, 45.539]], "sites_fractional": [["Si", 0.9993, 0.5047, 0.6032], ["Si", 0.1668, 0.8367, 0.6037], ["Si", 0.9994, 0.001, 0.6024], ["Si", 0.1687, 0.3362, 0.6027], ["Si", 0.3346, 0.6704, 0.6019], ["Si", 0.3353, 0.1691, 0.6011], ["Si", 0.5025, 0.5038, 0.6011], ["Si", 0.6659, 0.8359, 0.6006], ["Si", 0.4991, 0.0014, 0.6003], ["Si", 0.6671, 0.3406, 0.6001], ["Si", 0.8338, 0.6702, 0.6012], ["Si", 0.8327, 0.1701, 0.6041], ["C", 0.1671, 0.6698, 0.5892], ["C", 0.332, 0.0004, 0.5877], ["C", 0.1666, 0.168, 0.5885], ["C", 0.334, 0.5039, 0.5879], ["C", 0.4993, 0.835, 0.5874], ["C", 0.4992, 0.3358, 0.587], ["C", 0.6685, 0.6706, 0.5872], ["C", 0.8339, 0.0046, 0.5888], ["C", 0.6676, 0.1705, 0.5884], ["C", 0.8354, 0.5044, 0.5875], ["C", 0.0013, 0.8358, 0.5882], ["C", 0.9994, 0.3362, 0.5898], ["Si", 0.1665, 0.6672, 0.5471], ["Si", 0.3325, 0.9996, 0.5465], ["Si", 0.1665, 0.1668, 0.5469], ["Si", 0.3332, 0.5007, 0.5467], ["Si", 0.4995, 0.833, 0.5462], ["Si", 0.4995, 0.3336, 0.5461], ["Si", 0.667, 0.6673, 0.5462], ["Si", 0.8338, 0.0013, 0.5469], ["Si", 0.6673, 0.1673, 0.5467], ["Si", 0.8341, 0.5009, 0.5463], ["Si", 0.0006, 0.8339, 0.5468], ["Si", 0.9996, 0.3337, 0.5474], ["C", 0.1667, 0.5, 0.5328], ["C", 0.3333, 0.8333, 0.5328], ["C", 0.1667, 1.0, 0.5328], ["C", 0.3333, 0.3333, 0.5328], ["C", 0.5, 0.6667, 0.5328], ["C", 0.5, 0.1667, 0.5328], ["C", 0.6667, 0.5, 0.5328], ["C", 0.8333, 0.8333, 0.5328], ["C", 0.6667, 1.0, 0.5328], ["C", 0.8333, 0.3333, 0.5328], ["C", 0.0, 0.6667, 0.5328], ["C", 0.0, 0.1667, 0.5328], ["Si", 0.1667, 0.5, 0.4912], ["Si", 0.3333, 0.8333, 0.4912], ["Si", 0.1667, 1.0, 0.4912], ["Si", 0.3333, 0.3333, 0.4912], ["Si", 0.5, 0.6667, 0.4912], ["Si", 0.5, 0.1667, 0.4912], ["Si", 0.6667, 0.5, 0.4912], ["Si", 0.8333, 0.8333, 0.4912], ["Si", 0.6667, 1.0, 0.4912], ["Si", 0.8333, 0.3333, 0.4912], ["Si", 0.0, 0.6667, 0.4912], ["Si", 0.0, 0.1667, 0.4912], ["C", 0.1667, 0.6667, 0.4773], ["C", 0.3333, 0.0, 0.4773], ["C", 0.1667, 0.1667, 0.4773], ["C", 0.3333, 0.5, 0.4773], ["C", 0.5, 0.8333, 0.4773], ["C", 0.5, 0.3333, 0.4773], ["C", 0.6667, 0.6667, 0.4773], ["C", 0.8333, 0.0, 0.4773], ["C", 0.6667, 0.1667, 0.4773], ["C", 0.8333, 0.5, 0.4773], ["C", 0.0, 0.8333, 0.4773], ["C", 0.0, 0.3333, 0.4773], ["Si", 0.1667, 0.6667, 0.4359], ["Si", 0.3333, 0.0, 0.4359], ["Si", 0.1667, 0.1667, 0.4359], ["Si", 0.3333, 0.5, 0.4359], ["Si", 0.5, 0.8333, 0.4359], ["Si", 0.5, 0.3333, 0.4359], ["Si", 0.6667, 0.6667, 0.4359], ["Si", 0.8333, 0.0, 0.4359], ["Si", 0.6667, 0.1667, 0.4359], ["Si", 0.8333, 0.5, 0.4359], ["Si", 0.0, 0.8333, 0.4359], ["Si", 0.0, 0.3333, 0.4359], ["C", 1.0, 0.5, 0.4222], ["C", 0.1667, 0.8333, 0.4222], ["C", 0.0, 0.0, 0.4222], ["C", 0.1667, 0.3333, 0.4222], ["C", 0.3333, 0.6667, 0.4222], ["C", 0.3333, 0.1667, 0.4222], ["C", 0.5, 0.5, 0.4222], ["C", 0.6667, 0.8333, 0.4222], ["C", 0.5, 1.0, 0.4222], ["C", 0.6667, 0.3333, 0.4222], ["C", 0.8333, 0.6667, 0.4222], ["C", 0.8333, 0.1667, 0.4222], ["Si", 1.0, 0.5, 0.3806], ["Si", 0.1667, 0.8333, 0.3806], ["Si", 0.0, 0.0, 0.3806], ["Si", 0.1667, 0.3333, 0.3806], ["Si", 0.3333, 0.6667, 0.3806], ["Si", 0.3333, 0.1667, 0.3806], ["Si", 0.5, 0.5, 0.3806], ["Si", 0.6667, 0.8333, 0.3806], ["Si", 0.5, 1.0, 0.3806], ["Si", 0.6667, 0.3333, 0.3806], ["Si", 0.8333, 0.6667, 0.3806], ["Si", 0.8333, 0.1667, 0.3806], ["C", 0.1667, 0.6667, 0.3668], ["C", 0.3333, 0.0, 0.3668], ["C", 0.1667, 0.1667, 0.3668], ["C", 0.3333, 0.5, 0.3668], ["C", 0.5, 0.8333, 0.3668], ["C", 0.5, 0.3333, 0.3668], ["C", 0.6667, 0.6667, 0.3668], ["C", 0.8333, 0.0, 0.3668], ["C", 0.6667, 0.1667, 0.3668], ["C", 0.8333, 0.5, 0.3668], ["C", 0.0, 0.8333, 0.3668], ["C", 0.0, 0.3333, 0.3668], ["H", 0.1667, 0.6667, 0.3433], ["H", 0.3333, 0.0, 0.3433], ["H", 0.1667, 0.1667, 0.3433], ["H", 0.3333, 0.5, 0.3433], ["H", 0.5, 0.8333, 0.3433], ["H", 0.5, 0.3333, 0.3433], ["H", 0.6667, 0.6667, 0.3433], ["H", 0.8333, 0.0, 0.3433], ["H", 0.6667, 0.1667, 0.3433], ["H", 0.8333, 0.5, 0.3433], ["H", 0.0, 0.8333, 0.3433], ["H", 0.0, 0.3333, 0.3433], ["Si", 0.9983, 0.5026, 0.9983], ["Si", 0.164, 0.8366, 0.9998], ["Si", 0.003, 0.0029, 0.9998], ["Si", 0.1683, 0.3361, 0.9998], ["Si", 0.3309, 0.6678, 0.0001], ["Si", 0.3342, 0.1698, 0.9994], ["Si", 0.4991, 0.499, 0.9998], ["Si", 0.6657, 0.836, 0.9994], ["Si", 0.5016, 0.0006, 0.0003], ["Si", 0.6691, 0.3352, 0.9991], ["Si", 0.8319, 0.6679, 0.0001], ["Si", 0.8323, 0.1668, 0.9997], ["C", 0.1643, 0.6689, 0.0132], ["C", 0.3337, 0.0019, 0.013], ["C", 0.168, 0.1697, 0.0139], ["C", 0.3331, 0.5019, 0.0137], ["C", 0.4985, 0.8332, 0.0141], ["C", 0.501, 0.3336, 0.0136], ["C", 0.6646, 0.668, 0.0131], ["C", 0.8348, 0.0014, 0.0133], ["C", 0.667, 0.1669, 0.0138], ["C", 0.834, 0.5019, 0.0138], ["C", 0.9995, 0.8358, 0.0139], ["C", 0.9998, 0.3352, 0.0128], ["Si", 0.1658, 0.667, 0.0549], ["Si", 0.3335, 0.0005, 0.0549], ["Si", 0.167, 0.1674, 0.0552], ["Si", 0.3333, 0.5003, 0.0551], ["Si", 0.4997, 0.8332, 0.0553], ["Si", 0.5002, 0.3332, 0.055], ["Si", 0.666, 0.6668, 0.0549], ["Si", 0.8337, 0.0003, 0.055], ["Si", 0.6668, 0.1667, 0.0551], ["Si", 0.8337, 0.5002, 0.055], ["Si", 0.0, 0.8337, 0.0552], ["Si", 0.9998, 0.3337, 0.0547], ["C", 0.1667, 0.5, 0.069], ["C", 0.3333, 0.8333, 0.069], ["C", 0.1667, 1.0, 0.069], ["C", 0.3333, 0.3333, 0.069], ["C", 0.5, 0.6667, 0.069], ["C", 0.5, 0.1667, 0.069], ["C", 0.6667, 0.5, 0.069], ["C", 0.8333, 0.8333, 0.069], ["C", 0.6667, 1.0, 0.069], ["C", 0.8333, 0.3333, 0.069], ["C", 0.0, 0.6667, 0.069], ["C", 0.0, 0.1667, 0.069], ["Si", 0.1667, 0.5, 0.1106], ["Si", 0.3333, 0.8333, 0.1106], ["Si", 0.1667, 1.0, 0.1106], ["Si", 0.3333, 0.3333, 0.1106], ["Si", 0.5, 0.6667, 0.1106], ["Si", 0.5, 0.1667, 0.1106], ["Si", 0.6667, 0.5, 0.1106], ["Si", 0.8333, 0.8333, 0.1106], ["Si", 0.6667, 1.0, 0.1106], ["Si", 0.8333, 0.3333, 0.1106], ["Si", 0.0, 0.6667, 0.1106], ["Si", 0.0, 0.1667, 0.1106], ["C", 0.1667, 0.6667, 0.1244], ["C", 0.3333, 0.0, 0.1244], ["C", 0.1667, 0.1667, 0.1244], ["C", 0.3333, 0.5, 0.1244], ["C", 0.5, 0.8333, 0.1244], ["C", 0.5, 0.3333, 0.1244], ["C", 0.6667, 0.6667, 0.1244], ["C", 0.8333, 0.0, 0.1244], ["C", 0.6667, 0.1667, 0.1244], ["C", 0.8333, 0.5, 0.1244], ["C", 0.0, 0.8333, 0.1244], ["C", 0.0, 0.3333, 0.1244], ["Si", 0.1667, 0.6667, 0.1659], ["Si", 0.3333, 0.0, 0.1659], ["Si", 0.1667, 0.1667, 0.1659], ["Si", 0.3333, 0.5, 0.1659], ["Si", 0.5, 0.8333, 0.1659], ["Si", 0.5, 0.3333, 0.1659], ["Si", 0.6667, 0.6667, 0.1659], ["Si", 0.8333, 0.0, 0.1659], ["Si", 0.6667, 0.1667, 0.1659], ["Si", 0.8333, 0.5, 0.1659], ["Si", 0.0, 0.8333, 0.1659], ["Si", 0.0, 0.3333, 0.1659], ["C", 1.0, 0.5, 0.1796], ["C", 0.1667, 0.8333, 0.1796], ["C", 0.0, 0.0, 0.1796], ["C", 0.1667, 0.3333, 0.1796], ["C", 0.3333, 0.6667, 0.1796], ["C", 0.3333, 0.1667, 0.1796], ["C", 0.5, 0.5, 0.1796], ["C", 0.6667, 0.8333, 0.1796], ["C", 0.5, 1.0, 0.1796], ["C", 0.6667, 0.3333, 0.1796], ["C", 0.8333, 0.6667, 0.1796], ["C", 0.8333, 0.1667, 0.1796], ["Si", 1.0, 0.5, 0.2212], ["Si", 0.1667, 0.8333, 0.2212], ["Si", 0.0, 0.0, 0.2212], ["Si", 0.1667, 0.3333, 0.2212], ["Si", 0.3333, 0.6667, 0.2212], ["Si", 0.3333, 0.1667, 0.2212], ["Si", 0.5, 0.5, 0.2212], ["Si", 0.6667, 0.8333, 0.2212], ["Si", 0.5, 1.0, 0.2212], ["Si", 0.6667, 0.3333, 0.2212], ["Si", 0.8333, 0.6667, 0.2212], ["Si", 0.8333, 0.1667, 0.2212], ["C", 0.1667, 0.6667, 0.235], ["C", 0.3333, 0.0, 0.235], ["C", 0.1667, 0.1667, 0.235], ["C", 0.3333, 0.5, 0.235], ["C", 0.5, 0.8333, 0.235], ["C", 0.5, 0.3333, 0.235], ["C", 0.6667, 0.6667, 0.235], ["C", 0.8333, 0.0, 0.235], ["C", 0.6667, 0.1667, 0.235], ["C", 0.8333, 0.5, 0.235], ["C", 0.0, 0.8333, 0.235], ["C", 0.0, 0.3333, 0.235], ["H", 0.1667, 0.6667, 0.2585], ["H", 0.3333, 0.0, 0.2585], ["H", 0.1667, 0.1667, 0.2585], ["H", 0.3333, 0.5, 0.2585], ["H", 0.5, 0.8333, 0.2585], ["H", 0.5, 0.3333, 0.2585], ["H", 0.6667, 0.6667, 0.2585], ["H", 0.8333, 0.0, 0.2585], ["H", 0.6667, 0.1667, 0.2585], ["H", 0.8333, 0.5, 0.2585], ["H", 0.0, 0.8333, 0.2585], ["H", 0.0, 0.3333, 0.2585], ["O", 0.7365, 0.6116, 0.6939], ["O", 0.0011, 0.334, 0.9169], ["O", 0.7508, 0.3068, 0.684], ["Sc", 0.7836, 0.7926, 0.665], ["O", 0.4141, 0.9908, 0.8583], ["O", 0.829, 0.6686, 0.6373], ["O", 0.9903, 0.6216, 0.6959], ["O", 0.1655, 0.8503, 0.9631], ["O", 0.2031, 0.5134, 0.6897], ["O", 0.9801, 0.88, 0.6916], ["Ti", 0.0824, 0.1344, 0.8338], ["Sc", 0.1562, 0.7729, 0.797], ["O", 0.3257, 0.8297, 0.6912], ["O", 0.7393, 0.6768, 0.7497], ["Sc", 0.5614, 0.5021, 0.7765], ["O", 0.198, 0.6822, 0.9096], ["Sc", 0.2825, 0.7853, 0.8709], ["Sc", 0.3475, 0.4976, 0.66], ["O", 0.3442, 0.1599, 0.6371], ["O", 0.3933, 0.1317, 0.6912], ["O", 0.2291, 0.2432, 0.7486], ["O", 0.3128, 0.05, 0.7401], ["Sc", 0.2495, 0.5648, 0.8238], ["O", 0.0023, 0.0083, 0.8019], ["Ti", 0.7995, 0.1671, 0.681], ["Sc", 0.4656, 0.7513, 0.7683], ["O", 0.6598, 0.1436, 0.915], ["O", 0.1859, 0.1777, 0.9185], ["O", 0.8218, 0.4846, 0.9062], ["Sc", 0.5122, 0.6735, 0.8932], ["O", 0.9996, 0.5005, 0.962], ["O", 0.944, 0.9644, 0.7454], ["Sc", 0.4209, 0.1279, 0.8272], ["O", 0.8288, 0.1615, 0.9631], ["O", 0.3246, 0.1712, 0.9632], ["Ti", 0.5565, 0.5677, 0.7131], ["O", 0.4782, 0.9112, 0.7451], ["O", 0.1737, 0.3446, 0.83], ["O", 0.2603, 0.1603, 0.8419], ["Sc", 0.8188, 0.3345, 0.9345], ["O", 0.1827, 0.3442, 0.638], ["Sc", 0.0027, 0.1724, 0.9366], ["O", 0.9973, 0.9892, 0.6384], ["Ti", 0.6497, 0.9819, 0.9368], ["O", 0.9729, 0.0363, 0.8637], ["Ti", 0.1698, 0.0144, 0.9348], ["Ti", 0.4182, 0.9788, 0.7161], ["Sc", 0.1697, 0.3504, 0.7139], ["O", 0.1684, 0.842, 0.6401], ["O", 0.66, 0.8373, 0.6365], ["Ti", 0.959, 0.0357, 0.7089], ["O", 0.6629, 0.8554, 0.964], ["O", 0.0215, 0.0153, 0.9637], ["Sc", 0.1703, 0.0209, 0.663], ["O", 0.3879, 0.6809, 0.8567], ["O", 0.351, 0.4936, 0.9145], ["Sc", 0.9006, 0.675, 0.9268], ["O", 0.1512, 0.1571, 0.6954], ["O", 0.2674, 0.6755, 0.7855], ["O", 0.6685, 0.8465, 0.7892], ["O", 0.8332, 0.6729, 0.9651], ["O", 0.4799, 0.3277, 0.8026], ["Sc", 0.8231, 0.5079, 0.6661], ["Sc", 0.5155, 0.8516, 0.6657], ["Sc", 0.1705, 0.5062, 0.9335], ["O", 0.4669, 0.5921, 0.7459], ["O", 0.9946, 0.52, 0.6394], ["O", 0.5904, 0.0429, 0.69], ["O", 0.1728, 0.3401, 0.9632], ["O", 0.7516, 0.6742, 0.8072], ["O", 0.5402, 0.6895, 0.6864], ["O", 0.7336, 0.6855, 0.9035], ["Sc", 0.3929, 0.3831, 0.835], ["O", 0.5361, 0.3852, 0.7377], ["Sc", 0.3247, 0.8335, 0.9397], ["O", 0.6668, 0.3538, 0.6358], ["Sc", 0.6127, 0.7203, 0.8305], ["O", 0.0278, 0.7938, 0.7658], ["O", 0.507, 0.509, 0.6363], ["Sc", 0.6477, 0.4645, 0.8854], ["O", 0.3403, 0.6782, 0.6391], ["Ti", 0.8237, 0.8208, 0.7799], ["O", 0.31, 0.9895, 0.9147], ["O", 0.4927, 0.3245, 0.9126], ["Sc", 0.5374, 0.1776, 0.6602], ["Sc", 0.1517, 0.0291, 0.7685], ["O", 0.683, 0.3349, 0.9642], ["O", 0.3155, 0.6664, 0.9642], ["Sc", 0.4939, 0.1366, 0.8933], ["Ti", 0.8484, 0.8926, 0.8903], ["O", 0.2706, 0.9821, 0.7987], ["O", 0.9517, 0.2199, 0.7085], ["O", 0.0118, 0.8809, 0.9104], ["O", 0.3845, 0.405, 0.6978], ["O", 0.1492, 0.6817, 0.8366], ["O", 0.5045, 0.9891, 0.964], ["O", 0.7895, 0.97, 0.6874], ["O", 0.502, 0.9993, 0.6364], ["O", 0.4407, 0.5656, 0.8059], ["Sc", 0.9222, 0.7236, 0.7232], ["Ti", 0.3689, 0.3509, 0.936], ["O", 0.485, 0.4792, 0.9642], ["O", 0.5017, 0.8449, 0.9138], ["O", 0.8205, 0.0004, 0.9167], ["O", 0.8262, 0.1699, 0.6408], ["Ti", 0.3637, 0.2368, 0.7236], ["Sc", 0.1559, 0.6559, 0.67], ["O", 0.5415, 0.5453, 0.8603], ["O", 0.6887, 0.8383, 0.8663], ["O", 0.5532, 0.2837, 0.8589]]}, "structure_after_r2scan": {"lattice_angstrom": [[9.228, 5.328, 0.0], [-9.228, 5.328, 0.0], [0.0, 0.0, 45.539]], "sites_fractional": [["Si", 0.9996, 0.5009, 0.6031], ["Si", 0.1669, 0.833, 0.6035], ["Si", 0.0007, 0.9989, 0.6022], ["Si", 0.1689, 0.3325, 0.6026], ["Si", 0.3345, 0.6665, 0.6019], ["Si", 0.3358, 0.1658, 0.6013], ["Si", 0.5033, 0.501, 0.6013], ["Si", 0.6665, 0.8324, 0.6006], ["Si", 0.499, 0.9975, 0.6003], ["Si", 0.6671, 0.3369, 0.6002], ["Si", 0.8341, 0.667, 0.6013], ["Si", 0.8327, 0.1663, 0.6039], ["C", 0.1673, 0.6666, 0.5893], ["C", 0.3325, 0.9977, 0.5878], ["C", 0.1676, 0.1658, 0.5885], ["C", 0.3345, 0.5008, 0.5881], ["C", 0.4997, 0.8318, 0.5876], ["C", 0.4997, 0.3332, 0.5873], ["C", 0.6689, 0.6677, 0.5874], ["C", 0.8342, 0.0015, 0.5889], ["C", 0.6674, 0.1672, 0.5885], ["C", 0.8355, 0.5013, 0.5877], ["C", 0.0014, 0.8329, 0.5883], ["C", 0.9997, 0.333, 0.5899], ["Si", 0.1667, 0.6667, 0.5471], ["Si", 0.3325, 0.9991, 0.5465], ["Si", 0.1669, 0.1664, 0.5468], ["Si", 0.3334, 0.5002, 0.5467], ["Si", 0.4995, 0.8325, 0.5462], ["Si", 0.4995, 0.3331, 0.5462], ["Si", 0.6671, 0.6668, 0.5463], ["Si", 0.8338, 0.0007, 0.5469], ["Si", 0.6672, 0.1668, 0.5467], ["Si", 0.834, 0.5004, 0.5464], ["Si", 0.0005, 0.8332, 0.5468], ["Si", 0.9996, 0.333, 0.5474], ["C", 0.1667, 0.5, 0.5328], ["C", 0.3333, 0.8333, 0.5328], ["C", 0.1667, 1.0, 0.5328], ["C", 0.3333, 0.3333, 0.5328], ["C", 0.5, 0.6667, 0.5328], ["C", 0.5, 0.1667, 0.5328], ["C", 0.6667, 0.5, 0.5328], ["C", 0.8333, 0.8333, 0.5328], ["C", 0.6667, 1.0, 0.5328], ["C", 0.8333, 0.3333, 0.5328], ["C", 0.0, 0.6667, 0.5328], ["C", 0.0, 0.1667, 0.5328], ["Si", 0.1667, 0.5, 0.4912], ["Si", 0.3333, 0.8333, 0.4912], ["Si", 0.1667, 1.0, 0.4912], ["Si", 0.3333, 0.3333, 0.4912], ["Si", 0.5, 0.6667, 0.4912], ["Si", 0.5, 0.1667, 0.4912], ["Si", 0.6667, 0.5, 0.4912], ["Si", 0.8333, 0.8333, 0.4912], ["Si", 0.6667, 1.0, 0.4912], ["Si", 0.8333, 0.3333, 0.4912], ["Si", 0.0, 0.6667, 0.4912], ["Si", 0.0, 0.1667, 0.4912], ["C", 0.1667, 0.6667, 0.4773], ["C", 0.3333, 0.0, 0.4773], ["C", 0.1667, 0.1667, 0.4773], ["C", 0.3333, 0.5, 0.4773], ["C", 0.5, 0.8333, 0.4773], ["C", 0.5, 0.3333, 0.4773], ["C", 0.6667, 0.6667, 0.4773], ["C", 0.8333, 0.0, 0.4773], ["C", 0.6667, 0.1667, 0.4773], ["C", 0.8333, 0.5, 0.4773], ["C", 0.0, 0.8333, 0.4773], ["C", 0.0, 0.3333, 0.4773], ["Si", 0.1667, 0.6667, 0.4359], ["Si", 0.3333, 0.0, 0.4359], ["Si", 0.1667, 0.1667, 0.4359], ["Si", 0.3333, 0.5, 0.4359], ["Si", 0.5, 0.8333, 0.4359], ["Si", 0.5, 0.3333, 0.4359], ["Si", 0.6667, 0.6667, 0.4359], ["Si", 0.8333, 0.0, 0.4359], ["Si", 0.6667, 0.1667, 0.4359], ["Si", 0.8333, 0.5, 0.4359], ["Si", 0.0, 0.8333, 0.4359], ["Si", 0.0, 0.3333, 0.4359], ["C", 1.0, 0.5, 0.4222], ["C", 0.1667, 0.8333, 0.4222], ["C", 0.0, 0.0, 0.4222], ["C", 0.1667, 0.3333, 0.4222], ["C", 0.3333, 0.6667, 0.4222], ["C", 0.3333, 0.1667, 0.4222], ["C", 0.5, 0.5, 0.4222], ["C", 0.6667, 0.8333, 0.4222], ["C", 0.5, 1.0, 0.4222], ["C", 0.6667, 0.3333, 0.4222], ["C", 0.8333, 0.6667, 0.4222], ["C", 0.8333, 0.1667, 0.4222], ["Si", 1.0, 0.5, 0.3806], ["Si", 0.1667, 0.8333, 0.3806], ["Si", 0.0, 0.0, 0.3806], ["Si", 0.1667, 0.3333, 0.3806], ["Si", 0.3333, 0.6667, 0.3806], ["Si", 0.3333, 0.1667, 0.3806], ["Si", 0.5, 0.5, 0.3806], ["Si", 0.6667, 0.8333, 0.3806], ["Si", 0.5, 1.0, 0.3806], ["Si", 0.6667, 0.3333, 0.3806], ["Si", 0.8333, 0.6667, 0.3806], ["Si", 0.8333, 0.1667, 0.3806], ["C", 0.1667, 0.6667, 0.3668], ["C", 0.3333, 0.0, 0.3668], ["C", 0.1667, 0.1667, 0.3668], ["C", 0.3333, 0.5, 0.3668], ["C", 0.5, 0.8333, 0.3668], ["C", 0.5, 0.3333, 0.3668], ["C", 0.6667, 0.6667, 0.3668], ["C", 0.8333, 0.0, 0.3668], ["C", 0.6667, 0.1667, 0.3668], ["C", 0.8333, 0.5, 0.3668], ["C", 0.0, 0.8333, 0.3668], ["C", 0.0, 0.3333, 0.3668], ["H", 0.1667, 0.6667, 0.3433], ["H", 0.3333, 0.0, 0.3433], ["H", 0.1667, 0.1667, 0.3433], ["H", 0.3333, 0.5, 0.3433], ["H", 0.5, 0.8333, 0.3433], ["H", 0.5, 0.3333, 0.3433], ["H", 0.6667, 0.6667, 0.3433], ["H", 0.8333, 0.0, 0.3433], ["H", 0.6667, 0.1667, 0.3433], ["H", 0.8333, 0.5, 0.3433], ["H", 0.0, 0.8333, 0.3433], ["H", 0.0, 0.3333, 0.3433], ["Si", 0.9972, 0.5007, 0.9985], ["Si", 0.1631, 0.8343, 0.0001], ["Si", 0.0017, 0.0006, 0.0002], ["Si", 0.1672, 0.334, 0.0], ["Si", 0.3299, 0.6655, 0.0003], ["Si", 0.3332, 0.1679, 0.9999], ["Si", 0.4981, 0.4969, 0.0001], ["Si", 0.6647, 0.8336, 0.9997], ["Si", 0.5004, 0.9983, 0.0004], ["Si", 0.6679, 0.3333, 0.9994], ["Si", 0.8309, 0.6658, 0.0005], ["Si", 0.8308, 0.1644, 1.0], ["C", 0.1635, 0.667, 0.0133], ["C", 0.333, 0.0002, 0.013], ["C", 0.167, 0.168, 0.014], ["C", 0.3323, 0.5002, 0.0136], ["C", 0.4976, 0.8313, 0.014], ["C", 0.5003, 0.332, 0.0136], ["C", 0.6637, 0.6661, 0.0131], ["C", 0.8337, 0.9995, 0.0133], ["C", 0.6658, 0.165, 0.0137], ["C", 0.833, 0.5002, 0.0138], ["C", 0.9986, 0.8338, 0.014], ["C", 0.9988, 0.3334, 0.0126], ["Si", 0.1655, 0.6666, 0.055], ["Si", 0.3334, 0.0001, 0.055], ["Si", 0.1668, 0.1671, 0.0553], ["Si", 0.3331, 0.5, 0.0552], ["Si", 0.4995, 0.8327, 0.0553], ["Si", 0.5001, 0.3329, 0.0551], ["Si", 0.6657, 0.6664, 0.0549], ["Si", 0.8335, 0.9999, 0.055], ["Si", 0.6665, 0.1663, 0.0551], ["Si", 0.8336, 0.4999, 0.055], ["Si", 0.9998, 0.8334, 0.0553], ["Si", 0.9996, 0.3333, 0.0548], ["C", 0.1667, 0.5, 0.069], ["C", 0.3333, 0.8333, 0.069], ["C", 0.1667, 1.0, 0.069], ["C", 0.3333, 0.3333, 0.069], ["C", 0.5, 0.6667, 0.069], ["C", 0.5, 0.1667, 0.069], ["C", 0.6667, 0.5, 0.069], ["C", 0.8333, 0.8333, 0.069], ["C", 0.6667, 1.0, 0.069], ["C", 0.8333, 0.3333, 0.069], ["C", 0.0, 0.6667, 0.069], ["C", 0.0, 0.1667, 0.069], ["Si", 0.1667, 0.5, 0.1106], ["Si", 0.3333, 0.8333, 0.1106], ["Si", 0.1667, 1.0, 0.1106], ["Si", 0.3333, 0.3333, 0.1106], ["Si", 0.5, 0.6667, 0.1106], ["Si", 0.5, 0.1667, 0.1106], ["Si", 0.6667, 0.5, 0.1106], ["Si", 0.8333, 0.8333, 0.1106], ["Si", 0.6667, 1.0, 0.1106], ["Si", 0.8333, 0.3333, 0.1106], ["Si", 0.0, 0.6667, 0.1106], ["Si", 0.0, 0.1667, 0.1106], ["C", 0.1667, 0.6667, 0.1244], ["C", 0.3333, 0.0, 0.1244], ["C", 0.1667, 0.1667, 0.1244], ["C", 0.3333, 0.5, 0.1244], ["C", 0.5, 0.8333, 0.1244], ["C", 0.5, 0.3333, 0.1244], ["C", 0.6667, 0.6667, 0.1244], ["C", 0.8333, 0.0, 0.1244], ["C", 0.6667, 0.1667, 0.1244], ["C", 0.8333, 0.5, 0.1244], ["C", 0.0, 0.8333, 0.1244], ["C", 0.0, 0.3333, 0.1244], ["Si", 0.1667, 0.6667, 0.1659], ["Si", 0.3333, 0.0, 0.1659], ["Si", 0.1667, 0.1667, 0.1659], ["Si", 0.3333, 0.5, 0.1659], ["Si", 0.5, 0.8333, 0.1659], ["Si", 0.5, 0.3333, 0.1659], ["Si", 0.6667, 0.6667, 0.1659], ["Si", 0.8333, 0.0, 0.1659], ["Si", 0.6667, 0.1667, 0.1659], ["Si", 0.8333, 0.5, 0.1659], ["Si", 0.0, 0.8333, 0.1659], ["Si", 0.0, 0.3333, 0.1659], ["C", 1.0, 0.5, 0.1796], ["C", 0.1667, 0.8333, 0.1796], ["C", 0.0, 0.0, 0.1796], ["C", 0.1667, 0.3333, 0.1796], ["C", 0.3333, 0.6667, 0.1796], ["C", 0.3333, 0.1667, 0.1796], ["C", 0.5, 0.5, 0.1796], ["C", 0.6667, 0.8333, 0.1796], ["C", 0.5, 1.0, 0.1796], ["C", 0.6667, 0.3333, 0.1796], ["C", 0.8333, 0.6667, 0.1796], ["C", 0.8333, 0.1667, 0.1796], ["Si", 1.0, 0.5, 0.2212], ["Si", 0.1667, 0.8333, 0.2212], ["Si", 0.0, 0.0, 0.2212], ["Si", 0.1667, 0.3333, 0.2212], ["Si", 0.3333, 0.6667, 0.2212], ["Si", 0.3333, 0.1667, 0.2212], ["Si", 0.5, 0.5, 0.2212], ["Si", 0.6667, 0.8333, 0.2212], ["Si", 0.5, 1.0, 0.2212], ["Si", 0.6667, 0.3333, 0.2212], ["Si", 0.8333, 0.6667, 0.2212], ["Si", 0.8333, 0.1667, 0.2212], ["C", 0.1667, 0.6667, 0.235], ["C", 0.3333, 0.0, 0.235], ["C", 0.1667, 0.1667, 0.235], ["C", 0.3333, 0.5, 0.235], ["C", 0.5, 0.8333, 0.235], ["C", 0.5, 0.3333, 0.235], ["C", 0.6667, 0.6667, 0.235], ["C", 0.8333, 0.0, 0.235], ["C", 0.6667, 0.1667, 0.235], ["C", 0.8333, 0.5, 0.235], ["C", 0.0, 0.8333, 0.235], ["C", 0.0, 0.3333, 0.235], ["H", 0.1667, 0.6667, 0.2585], ["H", 0.3333, 0.0, 0.2585], ["H", 0.1667, 0.1667, 0.2585], ["H", 0.3333, 0.5, 0.2585], ["H", 0.5, 0.8333, 0.2585], ["H", 0.5, 0.3333, 0.2585], ["H", 0.6667, 0.6667, 0.2585], ["H", 0.8333, 0.0, 0.2585], ["H", 0.6667, 0.1667, 0.2585], ["H", 0.8333, 0.5, 0.2585], ["H", 0.0, 0.8333, 0.2585], ["H", 0.0, 0.3333, 0.2585], ["O", 0.7324, 0.5949, 0.6945], ["O", 0.9991, 0.3297, 0.9173], ["O", 0.7517, 0.2975, 0.6845], ["Sc", 0.7698, 0.772, 0.6657], ["O", 0.415, 0.9806, 0.8587], ["O", 0.829, 0.6623, 0.6376], ["O", 0.9912, 0.6134, 0.6959], ["O", 0.1649, 0.8471, 0.9633], ["O", 0.2018, 0.5021, 0.6901], ["O", 0.9724, 0.8642, 0.691], ["Ti", 0.0835, 0.12, 0.8338], ["Sc", 0.1568, 0.7538, 0.7966], ["O", 0.3282, 0.818, 0.6917], ["O", 0.7366, 0.6581, 0.7508], ["Sc", 0.5566, 0.484, 0.7771], ["O", 0.1989, 0.678, 0.9091], ["Sc", 0.2858, 0.7726, 0.8702], ["Sc", 0.3469, 0.4883, 0.6599], ["O", 0.3438, 0.1541, 0.6374], ["O", 0.3977, 0.1226, 0.6918], ["O", 0.2246, 0.2275, 0.7488], ["O", 0.3058, 0.0322, 0.7395], ["Sc", 0.2541, 0.5474, 0.8239], ["O", 0.0016, 0.9921, 0.8018], ["Ti", 0.8004, 0.1579, 0.681], ["Sc", 0.4694, 0.7428, 0.7674], ["O", 0.6561, 0.139, 0.915], ["O", 0.1835, 0.1731, 0.9188], ["O", 0.8216, 0.4794, 0.9064], ["Sc", 0.5154, 0.6663, 0.8943], ["O", 0.9976, 0.4984, 0.962], ["O", 0.9401, 0.9439, 0.7448], ["Sc", 0.4203, 0.1094, 0.8264], ["O", 0.8265, 0.1574, 0.9631], ["O", 0.3224, 0.1682, 0.9635], ["Ti", 0.5525, 0.5508, 0.7136], ["O", 0.4836, 0.9065, 0.7454], ["O", 0.1768, 0.3274, 0.8308], ["O", 0.2577, 0.1382, 0.8411], ["Sc", 0.8153, 0.3284, 0.9352], ["O", 0.1823, 0.339, 0.638], ["Sc", 0.0005, 0.1679, 0.9368], ["O", 0.003, 0.9903, 0.6381], ["Ti", 0.6479, 0.9772, 0.9374], ["O", 0.9751, 0.0261, 0.864], ["Ti", 0.168, 0.0106, 0.9359], ["Ti", 0.4201, 0.9692, 0.716], ["Sc", 0.1671, 0.3373, 0.7139], ["O", 0.1681, 0.8354, 0.6401], ["O", 0.6584, 0.8289, 0.6367], ["Ti", 0.9562, 0.0199, 0.7086], ["O", 0.6616, 0.8514, 0.964], ["O", 0.0194, 0.012, 0.964], ["Sc", 0.1666, 0.01, 0.6621], ["O", 0.3951, 0.6734, 0.8558], ["O", 0.3492, 0.4892, 0.9147], ["Sc", 0.9006, 0.6683, 0.9279], ["O", 0.1501, 0.1427, 0.6957], ["O", 0.2742, 0.6617, 0.7858], ["O", 0.6664, 0.8282, 0.7895], ["O", 0.8312, 0.6696, 0.9653], ["O", 0.4815, 0.309, 0.8025], ["Sc", 0.8244, 0.498, 0.6657], ["Sc", 0.5153, 0.8433, 0.6653], ["Sc", 0.1691, 0.502, 0.9339], ["O", 0.4644, 0.5779, 0.7462], ["O", 0.9954, 0.5134, 0.6394], ["O", 0.5911, 0.0334, 0.6899], ["O", 0.1713, 0.3365, 0.9632], ["O", 0.7509, 0.6588, 0.8084], ["O", 0.5413, 0.6792, 0.6871], ["O", 0.7299, 0.6776, 0.9044], ["Sc", 0.3997, 0.3628, 0.8366], ["O", 0.5304, 0.3693, 0.7378], ["Sc", 0.3236, 0.8294, 0.9396], ["O", 0.6672, 0.3465, 0.6361], ["Sc", 0.6092, 0.7061, 0.8313], ["O", 0.0244, 0.7757, 0.7663], ["O", 0.5098, 0.507, 0.6367], ["Sc", 0.6475, 0.4574, 0.8861], ["O", 0.3398, 0.6704, 0.6394], ["Ti", 0.8223, 0.8012, 0.781], ["O", 0.3084, 0.9869, 0.9155], ["O", 0.4906, 0.3199, 0.913], ["Sc", 0.5382, 0.1696, 0.6599], ["Sc", 0.1483, 0.0109, 0.7684], ["O", 0.6802, 0.3315, 0.9644], ["O", 0.3137, 0.6635, 0.9643], ["Sc", 0.4884, 0.1298, 0.8937], ["Ti", 0.8487, 0.8849, 0.891], ["O", 0.2701, 0.9631, 0.7981], ["O", 0.951, 0.2073, 0.7088], ["O", 0.0087, 0.8737, 0.9112], ["O", 0.3813, 0.3915, 0.6977], ["O", 0.1526, 0.6653, 0.8361], ["O", 0.5027, 0.9851, 0.9639], ["O", 0.7875, 0.9586, 0.6872], ["O", 0.5004, 0.9916, 0.6365], ["O", 0.4404, 0.5432, 0.8068], ["Sc", 0.9193, 0.711, 0.7233], ["Ti", 0.3664, 0.3458, 0.9368], ["O", 0.4828, 0.4757, 0.9644], ["O", 0.5015, 0.8383, 0.9138], ["O", 0.8192, 0.9954, 0.9163], ["O", 0.8236, 0.1627, 0.6408], ["Ti", 0.358, 0.2209, 0.7234], ["Sc", 0.1565, 0.6465, 0.6699], ["O", 0.5413, 0.5347, 0.861], ["O", 0.6898, 0.8276, 0.8663], ["O", 0.5405, 0.2755, 0.8587]]}, "definitions": "The barrier for holes is the channel's valence edge less the insulator's, and that for electrons is the insulator's conduction edge less the channel's. By our own rule, the glass's valence edge passes over one filled level for every 20 anions, which in oxides usually puts it 0.2 to 0.7 eV under the highest, and with nitrogen can put it further. Its conduction edge passes over up to as many empty levels that are spread over fewer than ten atoms.", "run_times": ["r²SCAN and HSE06 on the channel's crystal (8 atoms): 8 s on 16 vCPUs (Intel Xeon).", "melt, quench and vibrations of the glass with PET-MAD, 6 runs (106 atoms): 1,505 to 1,633 s each on 4 vCPUs (AMD EPYC).", "r²SCAN relaxation of the glass in the DFT code, 6 runs (106 atoms): 183 to 1,069 s each on 16 vCPUs (Intel Xeon).", "levels of the glass in the DFT code, once with HSE06 and twice with dielectric-dependent PBE0, 6 runs (106 atoms): 394 to 716 s each on 16 vCPUs (Intel Xeon).", "melt and quench of the insulator on the channel with PET-MAD, 10 runs (278 atoms): 674 to 1,589 s each on 16 vCPUs (AMD EPYC, Intel Xeon).", "r²SCAN relaxation of the stack in the DFT code, 10 runs (374 atoms): 216 to 504 s each on 16 vCPUs (Intel Xeon)."]}